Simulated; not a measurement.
{"material": "amorphous Ge₄₇Se₅₃", "nominal_atomic_percent": {"Ge": 47.0, "Se": 53.0}, "how_its_cells_were_made": "A learned potential (a NEP) cooled 6 melts of about 100 atoms (starting temperature 1200 K) at 0.7 K/ps, under 0.3 GPa, and another, PET-MAD, annealed them. VASP, in r²SCAN+rVV10 without spin, then relaxed each glass's atoms and volume at 0 K. The melts were cooled under a load, which was chosen to bring six trial glasses near their measured densities. So fast a quench leaves more disorder than a real glass has, and the composition may really crystallise or unmix.", "cell": "Number 1 of 6. One cell's values scatter about the glass's.", "atoms_in_the_cell": {"Ge": 47, "Se": 53}, "structure": {"method": "A learned potential's quench, last relaxed in r²SCAN+rVV10 by our DFT code.", "cubic_cell_side_angstrom": 13.811, "positions_angstrom": {"Ge": [[0.97, 13.25, 9.95], [3.11, 6.2, 1.21], [7.42, 11.02, 11.16], [6.9, 7.19, 1.25], [5.19, 9.94, 6.04], [11.35, 5.65, 13.36], [7.82, 0.05, 5.75], [11.84, 4.72, 10.21], [11.51, 11.91, 3.08], [12.44, 7.87, 0.31], [9.55, 6.54, 7.89], [3.57, 1.75, 11.29], [12.17, 1.72, 3.11], [6.23, 3.6, 1.96], [5.94, 3.68, 13.27], [6.98, 10.48, 7.79], [11.42, 9.5, 9.28], [5.43, 7.39, 8.74], [0.34, 9.32, 11.53], [8.34, 3.91, 5.82], [7.79, 8.3, 8.73], [9.24, 4.46, 0.26], [3.44, 5.46, 10.55], [8.23, 0.2, 9.33], [12.48, 13.73, 6.27], [5.41, 2.86, 8.24], [12.28, 12.36, 13.1], [6.67, 10.88, 13.43], [12.92, 5.47, 6.71], [2.51, 0.41, 13.16], [2.53, 2.97, 3.16], [4.1, 10.25, 3.72], [2.36, 7.99, 6.31], [0.29, 11.36, 8.39], [8.05, 10.32, 3.37], [4.08, 10.84, 1.24], [1.84, 3.49, 10.17], [2.13, 11.77, 13.72], [4.82, 1.97, 4.82], [0.88, 12.95, 3.25], [13.59, 5.28, 3.11], [2.13, 12.33, 6.44], [10.6, 3.27, 8.65], [10.56, 7.39, 4.19], [8.59, 10.32, 1.02], [2.42, 1.12, 7.29], [11.19, 1.44, 12.91]], "Se": [[7.61, 5.15, 12.45], [10.45, 0.32, 3.95], [5.52, 12.68, 0.64], [6.83, 12.16, 4.17], [2.93, 3.56, 7.95], [5.95, 1.77, 11.86], [8.65, 12.14, 7.42], [5.05, 9.13, 13.62], [4.47, 4.9, 2.95], [2.24, 10.79, 11.54], [11.51, 4.08, 3.06], [3.41, 7.8, 9.99], [9.13, 12.63, 11.16], [5.68, 5.17, 9.67], [5.69, 11.36, 9.61], [3.25, 12.6, 4.19], [11.53, 3.54, 6.47], [6.6, 1.6, 3.1], [8.47, 6.48, 5.69], [3.37, 0.01, 9.53], [13.17, 7.55, 2.67], [2.4, 8.62, 3.88], [0.17, 8.94, 9.15], [12.91, 1.05, 0.99], [10.15, 12.1, 0.93], [10.62, 1.04, 9.3], [11.91, 10.09, 11.77], [13.75, 5.56, 8.97], [0.13, 1.1, 8.24], [5.78, 4.0, 6.04], [4.91, 7.42, 6.32], [0.04, 11.05, 0.79], [12.56, 3.73, 12.32], [0.37, 0.59, 12.02], [8.26, 8.8, 11.01], [11.77, 11.82, 8.45], [0.27, 1.39, 4.57], [13.78, 11.64, 5.35], [6.53, 8.48, 3.45], [8.15, 5.04, 2.39], [8.41, 4.14, 8.41], [0.72, 7.35, 12.78], [9.23, 2.12, 0.44], [3.0, 1.09, 1.6], [3.16, 10.23, 7.38], [10.14, 10.05, 4.51], [12.03, 7.62, 6.25], [9.2, 8.07, 0.69], [5.45, 0.32, 6.57], [1.15, 4.46, 1.35], [0.96, 5.05, 5.21], [3.75, 4.69, 13.03], [10.66, 6.51, 11.16]]}}, "density": {"method": "The volume that VASP's r²SCAN+rVV10 gave after the learned potential's quench.", "known_error": "It was about 4% under the measured density in 32 chalcogenide glasses and films.", "g_per_cm3": 4.79}, "thermal_conductivity": {"method": "Calculated by the harmonic theory of Allen and Feldman, in r²SCAN+rVV10 without spin, by our plane-wave PAW DFT code. That relaxed the cell's atoms again at its volume, to 0.003 eV/Å, and found its force constants by perturbation theory, at 300 eV and Γ. They were interpolated to 4×4×4 wavevectors, with the long-ranged forces of the Born charges. A mode's diffusivity sums its couplings to the others by the heat flux, and we gave that sum's delta function a Gaussian's standard deviation of 0.42 meV, which is four spacings of the lower half of the modes. The modes have Bose–Einstein statistics, and the structure is frozen at every temperature. Anharmonicity, the long free paths of sound waves, any electrons' heat and a film's interfaces are left out.", "known_error": "It usually reads low, and it failed its check on changes. For about 35 chalcogenide glasses and films at room temperature, it gave a median of about 0.75 of the measured value, and 0.6 to 1.15 for eight in ten. Most bulk selenides read about 0.7, as did Ge₂Sb₂Te₅, the best-measured film, while one laboratory's films and two Te-rich glasses mostly read high. It followed the changes among bulk Ge–Ga–Se glasses, but among like tellurides it did worse than assuming none. Other temperatures are unchecked, and many such glasses soften or crystallise below 600 K.", "at_300_k_w_per_m_k": 0.209, "along_x_y_and_z_at_300_k_w_per_m_k": [0.192, 0.188, 0.247], "by_temperature_w_per_m_k": {"100 K": 0.184, "150 K": 0.198, "200 K": 0.204, "250 K": 0.208, "300 K": 0.209, "400 K": 0.211, "500 K": 0.212, "600 K": 0.212}}, "dielectric_response": {"method": "Perturbation theory in r²SCAN+rVV10 by our DFT code, on one shifted k-point, with the ions' part from the harmonic modes at Γ. One soft mode can dominate that part in a cell.", "known_error": "These weren't checked against measurements, and defect levels in a quenched cell's gap can inflate them. In 99 chalcogenide cells the electronic constant was a median 6% above that of a method in VASP, and the static one 9%. In this cell, the program warned that the k-points may be too few for this response.", "electronic_dielectric_constant": 11.6, "static_dielectric_constant": 25.3, "mean_born_charges_e": {"Ge": 2.29, "Se": -2.03}}, "run_times": ["r²SCAN+rVV10 relaxation, perturbation theory with a field and Allen–Feldman sums in our DFT code (100 atoms): 890 s on 16 vCPUs (AMD EPYC)."]}